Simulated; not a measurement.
{"material": "amorphous Mg₀.₇Hf₀.₃O₁.₃ on Si", "family": "amorphous insulators on silicon, germanium and other cubic channels", "design": {"channel": "Si", "host": "Mg", "guest": "Hf", "share": 0.3, "nitrogen": 0}, "what": "one cell of amorphous Mg₀.₇Hf₀.₃O₁.₃", "formula": "Hf15Mg35O65", "method": "Quenched from the melt with the learned potential PET-MAD, which also gave the vibrations, and relaxed with its cell in r²SCAN (our DFT code). The gap with vibrations is from one snapshot, so its difference from the gap at rest is noisy. A gap is at Γ. It passes over one filled level for every 20 anions, and up to as many empty ones that are spread over fewer than ten atoms. The optical permittivity is from r²SCAN in VASP.", "check_against_measurements": {"summary": "This method failed its check, against internal photoemission from one group on 12 channels and photoemission from seven groups on silicon. Between channels, a change in the insulator's conduction edge over the channel's valence edge was 0.68 eV off (root mean square), where 0.5 was allowed and predicting no change gives 0.70. A change of insulator was 0.69 eV off for electrons, against 0.64, and 0.87 for holes, against 0.92. Without silica, both were about twice as far off as predicting no change. Against internal photoemission, the conduction edges of insulators other than silica lay 0.5 eV too low on silicon, on average, and 0.5 eV too high on germanium. Barriers for holes were 0.7 eV too high on average, and Al₂O₃'s and HfO₂'s on silicon 0.9 to 2.3 eV too high. Nine of the alloy channels weren't compared, SiGe among them. The channel's gap, which the barrier for electrons subtracts, is unchecked, as are the density, the permittivity and the bonds.", "properties": {}}, "caveats": ["By our own rule, a cell is partly crystallised if its cations' strongest Bragg peak is over half a perfect crystal's. Glassy ones have 0.15 to 0.4 of it, and some lie between.", "The hybrid's gaps of these glasses can miss those of real films by about 2 eV either way. Silica's is 9.9 eV against a measured 8.9 (Afanas'ev and Stesmans, 2000)."], "quench_ps": 14.4, "partly_crystallised": false, "density_g_cm3": 5.361, "optical_permittivity_zz": 3.274, "gap_ev": {"r2scan": 3.887, "hse06": 4.86, "dielectric_dependent_pbe0": 6.107, "dielectric_dependent_pbe0_with_vibrations": 5.924}, "cations": {"Hf": {"anions_around": 6.067, "median_bond_angstrom": 2.093}, "Mg": {"anions_around": 4.571, "median_bond_angstrom": 2.036}}, "largest_force_left_ev_angstrom": 0.035, "structure_from_learned_potential": {"lattice_angstrom": [[11.241, 0.0, 0.0], [0.0, 11.241, 0.0], [0.0, 0.0, 11.241]], "sites_fractional": [["O", 0.9182, 0.8557, 0.0762], ["Hf", 0.5653, 0.1298, 0.6322], ["O", 0.3095, 0.4211, 0.0378], ["O", 0.0285, 0.367, 0.0727], ["Mg", 0.933, 0.6748, 0.6039], ["O", 0.675, 0.697, 0.18], ["Mg", 0.1029, 0.2168, 0.1406], ["Mg", 0.9016, 0.9566, 0.6469], ["Mg", 0.7143, 0.5926, 0.0513], ["Mg", 0.147, 0.4787, 0.0149], ["O", 0.833, 0.6828, 0.9365], ["Mg", 0.5191, 0.0606, 0.9763], ["O", 0.7865, 0.4335, 0.0556], ["Mg", 0.129, 0.4721, 0.7015], ["O", 0.9518, 0.8307, 0.3321], ["Mg", 0.3537, 0.29, 0.9184], ["Hf", 0.2193, 0.6965, 0.8946], ["Mg", 0.9083, 0.3863, 0.9448], ["O", 0.2002, 0.1821, 0.521], ["Mg", 0.3413, 0.8361, 0.3685], ["O", 0.7336, 0.1951, 0.7008], ["O", 0.013, 0.8235, 0.6463], ["Mg", 0.2878, 0.6977, 0.1671], ["O", 0.1377, 0.3989, 0.5314], ["O", 0.9133, 0.6236, 0.2024], ["Mg", 0.6571, 0.8518, 0.6596], ["O", 0.3391, 0.7039, 0.4932], ["O", 0.1376, 0.8599, 0.9246], ["Mg", 0.7326, 0.6099, 0.8053], ["O", 0.1173, 0.5555, 0.8544], ["O", 0.9658, 0.2946, 0.8122], ["Mg", 0.5873, 0.8605, 0.1679], ["O", 0.0883, 0.6322, 0.4918], ["O", 0.2967, 0.5138, 0.619], ["O", 0.5429, 0.5059, 0.1262], ["O", 0.5971, 0.6241, 0.9185], ["O", 0.7243, 0.9053, 0.2955], ["Hf", 0.7997, 0.7286, 0.3076], ["Mg", 0.0548, 0.6639, 0.3099], ["O", 0.3505, 0.5617, 0.2731], ["Mg", 0.3295, 0.3968, 0.2154], ["Mg", 0.3652, 0.0969, 0.2026], ["Mg", 0.9834, 0.0104, 0.0565], ["O", 0.7815, 0.9264, 0.773], ["Hf", 0.5989, 0.042, 0.3637], ["Hf", 0.8825, 0.0001, 0.3266], ["Mg", 0.1957, 0.293, 0.3915], ["O", 0.5501, 0.5634, 0.6467], ["O", 0.9128, 0.0351, 0.4899], ["O", 0.9271, 0.2811, 0.5335], ["O", 0.1428, 0.6475, 0.0627], ["Hf", 0.529, 0.6139, 0.2734], ["O", 0.5752, 0.491, 0.3946], ["O", 0.7394, 0.4295, 0.8117], ["Mg", 0.404, 0.9583, 0.7571], ["Hf", 0.2556, 0.9943, 0.985], ["O", 0.7616, 0.134, 0.2891], ["O", 0.1944, 0.7567, 0.2919], ["O", 0.6393, 0.983, 0.5341], ["O", 0.4135, 0.0473, 0.6134], ["Hf", 0.4476, 0.5337, 0.975], ["Hf", 0.2516, 0.5421, 0.4424], ["O", 0.6316, 0.8758, 0.9984], ["Hf", 0.3969, 0.6649, 0.6632], ["Mg", 0.16, 0.7858, 0.5461], ["O", 0.2374, 0.0453, 0.8034], ["O", 0.4204, 0.0218, 0.3603], ["O", 0.111, 0.4793, 0.3235], ["O", 0.558, 0.059, 0.7971], ["Mg", 0.0356, 0.143, 0.5472], ["O", 0.0237, 0.0679, 0.7081], ["Mg", 0.5098, 0.3505, 0.4656], ["O", 0.2476, 0.239, 0.2341], ["Mg", 0.9759, 0.6979, 0.0527], ["Hf", 0.9801, 0.4548, 0.4621], ["O", 0.3448, 0.378, 0.4158], ["Mg", 0.7268, 0.1018, 0.848], ["Mg", 0.9105, 0.4455, 0.1836], ["O", 0.6434, 0.7055, 0.406], ["O", 0.2025, 0.9245, 0.45], ["Mg", 0.1249, 0.9117, 0.7522], ["O", 0.4995, 0.3838, 0.8859], ["Hf", 0.6822, 0.5749, 0.523], ["Hf", 0.109, 0.1778, 0.8172], ["O", 0.4777, 0.2945, 0.6315], ["Hf", 0.8402, 0.3387, 0.683], ["O", 0.3679, 0.6974, 0.0141], ["Mg", 0.1315, 0.9187, 0.2863], ["O", 0.721, 0.4008, 0.5566], ["O", 0.4522, 0.7771, 0.2453], ["O", 0.5036, 0.8036, 0.7295], ["O", 0.1012, 0.1213, 0.9883], ["Mg", 0.6546, 0.3569, 0.9677], ["O", 0.5578, 0.0419, 0.1729], ["O", 0.7551, 0.6948, 0.6517], ["Mg", 0.2972, 0.3183, 0.61], ["O", 0.4041, 0.9204, 0.9312], ["O", 0.8552, 0.61, 0.4438], ["O", 0.602, 0.2023, 0.4443], ["O", 0.3641, 0.1437, 0.0158], ["Mg", 0.7155, 0.1163, 0.1179], ["O", 0.2274, 0.3067, 0.7818], ["O", 0.8279, 0.0458, 0.9878], ["Hf", 0.7959, 0.865, 0.9443], ["O", 0.879, 0.3799, 0.334], ["O", 0.3605, 0.5969, 0.8244], ["Mg", 0.569, 0.4079, 0.7271], ["O", 0.946, 0.4973, 0.6467], ["O", 0.2443, 0.972, 0.1597], ["O", 0.2485, 0.7793, 0.7197], ["Mg", 0.5072, 0.7813, 0.9112], ["O", 0.6454, 0.1905, 0.9833], ["Mg", 0.7743, 0.2706, 0.4164], ["Mg", 0.3033, 0.053, 0.49], ["O", 0.0146, 0.065, 0.2237]]}, "structure_after_r2scan": {"lattice_angstrom": [[11.161, -0.007, 0.031], [-0.007, 11.261, 0.16], [0.031, 0.16, 11.259]], "sites_fractional": [["O", 0.9112, 0.8528, 0.0847], ["Hf", 0.5657, 0.1318, 0.6307], ["O", 0.3168, 0.4188, 0.0486], ["O", 0.0342, 0.3618, 0.0801], ["Mg", 0.9319, 0.6754, 0.5978], ["O", 0.6788, 0.7029, 0.1726], ["Mg", 0.1067, 0.2102, 0.1426], ["Mg", 0.8974, 0.9545, 0.6475], ["Mg", 0.7155, 0.5939, 0.0481], ["Mg", 0.1549, 0.4768, 0.0447], ["O", 0.8353, 0.6877, 0.9315], ["Mg", 0.5177, 0.0633, 0.9764], ["O", 0.8013, 0.4418, 0.0355], ["Mg", 0.1275, 0.4636, 0.7099], ["O", 0.9544, 0.8324, 0.3321], ["Mg", 0.3524, 0.2928, 0.9232], ["Hf", 0.2128, 0.6854, 0.898], ["Mg", 0.9457, 0.4169, 0.9333], ["O", 0.1977, 0.1811, 0.5241], ["Mg", 0.3435, 0.8377, 0.3686], ["O", 0.7351, 0.1941, 0.6981], ["O", 0.0107, 0.8226, 0.6446], ["Mg", 0.2932, 0.7038, 0.1681], ["O", 0.138, 0.3996, 0.5342], ["O", 0.9146, 0.6205, 0.1999], ["Mg", 0.6525, 0.8507, 0.6598], ["O", 0.3391, 0.7056, 0.4971], ["O", 0.1334, 0.8516, 0.9278], ["Mg", 0.7332, 0.6139, 0.8008], ["O", 0.1005, 0.5378, 0.8741], ["O", 0.9685, 0.299, 0.811], ["Mg", 0.5891, 0.8657, 0.1685], ["O", 0.0878, 0.6317, 0.489], ["O", 0.2965, 0.5111, 0.6209], ["O", 0.5522, 0.51, 0.1258], ["O", 0.5969, 0.6286, 0.9143], ["O", 0.7243, 0.9081, 0.2948], ["Hf", 0.804, 0.7308, 0.2998], ["Mg", 0.0585, 0.6586, 0.3031], ["O", 0.3543, 0.5626, 0.2728], ["Mg", 0.3375, 0.3941, 0.2264], ["Mg", 0.364, 0.0934, 0.201], ["Mg", 0.9809, 0.0072, 0.0603], ["O", 0.7764, 0.9242, 0.7742], ["Hf", 0.599, 0.0432, 0.3643], ["Hf", 0.8819, 0.0017, 0.3282], ["Mg", 0.1922, 0.2949, 0.3932], ["O", 0.547, 0.5677, 0.6426], ["O", 0.9108, 0.0364, 0.4901], ["O", 0.9277, 0.2824, 0.5358], ["O", 0.1432, 0.6464, 0.0717], ["Hf", 0.5325, 0.6166, 0.2697], ["O", 0.5748, 0.4934, 0.3931], ["O", 0.7305, 0.4354, 0.7962], ["Mg", 0.4033, 0.9633, 0.7591], ["Hf", 0.2529, 0.9896, 0.9852], ["O", 0.7622, 0.1366, 0.2874], ["O", 0.1979, 0.7539, 0.2958], ["O", 0.6396, 0.9837, 0.5342], ["O", 0.4126, 0.0509, 0.612], ["Hf", 0.4515, 0.5322, 0.9768], ["Hf", 0.2527, 0.544, 0.4444], ["O", 0.6283, 0.881, 0.9978], ["Hf", 0.3919, 0.6629, 0.6672], ["Mg", 0.1574, 0.7843, 0.5444], ["O", 0.2338, 0.0397, 0.8024], ["O", 0.4207, 0.0176, 0.3606], ["O", 0.1159, 0.4782, 0.3241], ["O", 0.5557, 0.062, 0.7973], ["Mg", 0.032, 0.1427, 0.5506], ["O", 0.0172, 0.0655, 0.7125], ["Mg", 0.5112, 0.3523, 0.4661], ["O", 0.2504, 0.2358, 0.2391], ["Mg", 0.976, 0.7004, 0.0505], ["Hf", 0.9795, 0.4554, 0.4622], ["O", 0.3448, 0.3771, 0.4166], ["Mg", 0.7265, 0.1015, 0.8468], ["Mg", 0.908, 0.441, 0.1782], ["O", 0.6449, 0.7059, 0.3975], ["O", 0.2018, 0.9244, 0.4494], ["Mg", 0.121, 0.9062, 0.7541], ["O", 0.5013, 0.3857, 0.8888], ["Hf", 0.6822, 0.5766, 0.5191], ["Hf", 0.1065, 0.1739, 0.8174], ["O", 0.4784, 0.2958, 0.6316], ["Hf", 0.8384, 0.3406, 0.6833], ["O", 0.3659, 0.6947, 0.0098], ["Mg", 0.1284, 0.9138, 0.2894], ["O", 0.724, 0.4025, 0.5487], ["O", 0.4521, 0.7794, 0.2414], ["O", 0.496, 0.8042, 0.7316], ["O", 0.1004, 0.118, 0.9886], ["Mg", 0.6703, 0.3577, 0.9531], ["O", 0.557, 0.0457, 0.172], ["O", 0.7538, 0.6981, 0.6448], ["Mg", 0.2958, 0.3156, 0.6103], ["O", 0.4036, 0.9222, 0.9334], ["O", 0.8559, 0.6108, 0.4397], ["O", 0.5998, 0.2033, 0.4417], ["O", 0.3593, 0.1413, 0.0147], ["Mg", 0.7162, 0.1187, 0.1156], ["O", 0.2276, 0.3031, 0.7839], ["O", 0.8287, 0.0441, 0.986], ["Hf", 0.7933, 0.8661, 0.9465], ["O", 0.8815, 0.381, 0.3331], ["O", 0.3497, 0.5842, 0.8277], ["Mg", 0.5609, 0.4129, 0.7262], ["O", 0.946, 0.4988, 0.647], ["O", 0.242, 0.9676, 0.1606], ["O", 0.239, 0.7683, 0.7241], ["Mg", 0.5057, 0.7846, 0.9133], ["O", 0.6475, 0.1926, 0.9787], ["Mg", 0.7759, 0.2718, 0.4178], ["Mg", 0.3015, 0.0533, 0.4884], ["O", 0.0146, 0.0645, 0.2235]]}, "run_times": ["r²SCAN and HSE06 on the channel's crystal in our DFT code (8 atoms): 26 s on 16 vCPUs (Intel Xeon).", "melt, quench and vibrations of the glass with PET-MAD, 6 runs (115 atoms): 2,476 to 5,601 s each on 4 vCPUs (AMD EPYC).", "r²SCAN relaxation of the glass in our DFT code, 6 runs (115 atoms): 113 to 581 s each on 16 vCPUs (AMD EPYC, Intel Xeon).", "levels of the glass in our DFT code, once with HSE06 and twice with dielectric-dependent PBE0, 6 runs (115 atoms): 352 to 670 s each on 16 vCPUs (AMD EPYC, Intel Xeon).", "melt and quench of the insulator on the channel with PET-MAD, 10 runs (233 atoms): 897 to 1,316 s each on 16 vCPUs (AMD EPYC, Intel Xeon).", "r²SCAN relaxation of the stack in our DFT code, 10 runs (233 atoms): 163 to 387 s each on 16 vCPUs (AMD EPYC, Intel Xeon)."]}